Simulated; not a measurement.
{"property": "core-level binding energies and their shifts (XPS)", "surface": "amorphous Al₂O₃ with 7.2 OH per nm²", "species": "Zr(NMe2)4 (tetrakis(dimethylamido)zirconium), after a reaction on the surface. It has become C8H25N4Zr (with H from the slab, bonded to the surface's O). Within the slab 1 O–H bond opened.", "structure_from": "r²SCAN+rVV10 in our DFT code relaxed it, after a search with a learned potential. That search was for the whole adsorbate and met this product on the way, so other products may lie lower, and the barrier to it wasn't calculated. In that functional it lies at -2.78 eV from the clean slab and the free adsorbate.", "series": ["Core levels of the products of the adsorption of compounds of Zr on amorphous Al₂O₃ with 7.2 OH per nm², changing the ligands", "Core levels of the products of the adsorption of Zr(NMe2)4 on hydroxylated amorphous oxides, changing the oxide"], "slab": "The slab was cut from a glass that the learned potential PET-MAD-S 1.6 quenched from the melt, and that r²SCAN+rVV10 relaxed to zero stress. Its lower part is held, and carries three split water molecules. That potential placed the water, and annealed the slab, and r²SCAN+rVV10 then chose among several forms. The cell holds 2 copies of that patch, and the counts and areas in its description are for one. Here its cell has 72 Al, 122 O, 52 H, Zr, 8 C and 4 N in all, on 2.22 nm², which makes 0.45 of the added species per nm². This is one patch of 1.1 nm² of one glass, whose sites differ from each other and from other patches'. The clean face is metastable, as a rearranged form of a slab of 111 atoms lies about 1.0 eV lower in r²SCAN+rVV10.", "definition": "A binding energy is the energy that takes one electron out of that atom's core shell, with the other electrons relaxed and the nuclei held, as in the main line of an X-ray photoelectron spectrum (XPS). It counts from the clean face's vacuum level, with the substrate's own lines held where they are on the clean face, as spectra are aligned in practice. A measured spectrum counts from the sample's Fermi level, and so lies several eV lower, so it's the distances between the lines here, the substrate's included, that compare with one. A shift is this line less the other, so that a positive one is a higher binding energy. Its initial-state part is the change in the depth of the shell's Kohn–Sham level without a hole, and its final-state part is the rest, which is negative where the hole is better screened. Satellites, multiplets and vibrations are left out.", "method": "Plane-wave PAW DFT in VASP 6.6.1, in r²SCAN, HSE06 and PBEsol, all on that one structure, with a cutoff of 450 eV, real-space projectors, Gaussian smearing of 0.05 eV, the Γ point, and the Coulomb kernel cut off across the vacuum. The PAW files are Al_GW, O, H, Zr_sv, C and N_GW. Each energy is the difference of two self-consistent total energies, with and without the hole (ΔSCF). The hole is spherical and has no spin, and the rest of the core is frozen. The runs have no spin. The electron leaves the slab. Our own classical correction turns the thin slab, with a hole in every cell, into a thick solid with one hole. It treats the hole as a charge in a layered dielectric (after Komsa and Pasquarello, Phys. Rev. Lett. 110, 095505, 2013), whose permittivity is the slab's own answer to a field in r²SCAN. With a hole the bands' fillings are held, with few or no empty bands, so VASP's warnings of too few bands and of their order are expected. The energy is minimised until a step gains under 3 meV, or for at most 16 steps (twice, if those still gain over 30), in PBEsol from the ground state's orbitals, and then in each other functional from the last one's. That aims at the state which grows out of the ground state, though where the hole pulls an empty level down, electrons can drift into it. Charges are Bader's, from critic2, and count the hole's own. They're only a rough guide to a shift, since a hole makes its atom's basin swell, and the border between two atoms of one element moves easily. So a species' gain of Bader electrons overstates what the hole draws from the slab, most of all where its atom is bonded to the surface. A bond here is a distance within about 0.4 Å of the sum of two covalent radii.", "scale": "The calculation gives only differences, so each functional is made to match one measured line of each element, which no shift depends on: Zr 3d5/2 at 178.8 eV from the Fermi level in zirconium (as given by the X-Ray Data Booklet), with HSE06 made to match r²SCAN on ZrCl4 gas instead; N 1s at 405.52 eV in NH3 gas (as given by Jana and Herbert, 2023); C 1s at 290.84 eV in CH4 gas (as given by Wang and Chong, 2025); O 1s at 539.9 eV in H2O gas (as given by Ozaki et al., 2016); Al 2p3/2 at 72.7 eV from the Fermi level in aluminium (as given by Preobrajenski et al., 2021), with HSE06 made to match r²SCAN on AlCl3 gas instead. ", "known_errors": "Our lab check was on OH, water and small molecules on oxides, half of them on TiO₂. r²SCAN missed 14 measured shifts between two lines of one element in one sample by 0.30 eV on average, or 11% of their mean size (HSE06 by 0.31 eV and PBEsol by 0.29 eV), and by 1.1 at most, and had the right sign in 14 of the 14 of 0.2 eV or more. It missed 4 distances between lines of unlike elements by 0.34 eV on average, or 0.16% (HSE06 by 0.26 eV and PBEsol by 0.53 eV), and by 0.5 at most. That met our own marks. It had no case like this one, with such a species on this sort of substrate, so these values' errors may be larger. A transition metal's own line in a compound is less sure: r²SCAN missed 6 measured shifts of Ti, Cr, Fe and Co between gases by 0.45 eV on average, or 18% (HSE06 by 0.30 eV). The scale of Zr and Al is set in a metallic crystal, and carries over to other materials less well. On such scales r²SCAN's binding energies of gases were off from measurements by -0.1 to +0.1 eV for Sn, -1.2 to -0.3 eV for Ti, -1.1 to -0.3 eV for Cr, +0.3 to +0.4 eV for Fe and +0.2 to +0.9 eV for Co (at most 0.3%), and no other element was tested. A distance between such a line and another element's has that error too, and shifts between like compounds should be surer. On the molecules by which we chose the PAW files, r²SCAN's shifts differed on average from those of all-electron PySCF, whose whole core relaxes, by 0.05 eV for Zr (2%; 4 molecules; 0.05 eV in the final-state part alone), 0.04 eV for N (1%; 8 molecules; 0.02 eV in the final-state part alone), 0.05 eV for C (1%; 10 molecules; 0.03 eV in the final-state part alone), 0.03 eV for O (2%; 8 molecules; 0.05 eV in the final-state part alone) and 0.15 eV for Al (6%; 6 molecules; 0.09 eV in the final-state part alone). In tests on a few insulators and semiconductors, a line moved by 0.03 eV on average and 0.16 at most with the holes twice as far apart, at the same coverage (21 holes, in PBEsol); by 0.03 eV on average and 0.10 at most with a thicker slab (9 holes, in PBEsol); by 0.01 eV on average and 0.08 at most with a finer k-mesh (15 holes, in PBEsol); by 0.03 eV on average and 0.13 at most with a cutoff of 600 eV and exact projectors (9 holes, in r²SCAN). Between our thin slabs of one compound, the distance of the substrate's own lines from each other varies by up to about 0.4 eV (0.7 in SrTiO₃). No shift of a surface species from a free molecule was checked against measurements, and such a one also has the error of the face's vacuum level. The lines are for this coverage, and include the field of the species in the other cells. In three PBEsol tests outside metals, a quarter of the coverage moved a line by 0.14 to 0.37 eV, or 14 to 27% of the species' change to the vacuum level. A line also depends on its structure: bonds 0.02 Å shorter moved one molecule's Hf 4f by 0.22 eV.", "substrate": {"about": "Its own lines are of a hole on one atom near the clean slab's middle, which is only 5 Å under its outermost atoms, moved by their initial-state shifts to the mean of that element's atoms there.", "binding_energy_eV": {"Al 2p3/2": {"r²SCAN": 79.2, "HSE06": 79.16, "PBEsol": 78.93}, "O 1s": {"r²SCAN": 536.03, "HSE06": 535.99, "PBEsol": 536.04}}, "standard_deviation_of_those_atoms'_levels_in_r²SCAN_eV": {"Al": 0.38, "O": 0.44}, "electronic_permittivity_in_the_slab's_middle_in_r²SCAN": 2.8, "change_of_the_vacuum_level_from_the_clean_face's_in_r²SCAN_eV": -0.08}, "lines": [{"line": "Zr 3d5/2", "atom": "Zr1", "which_is": "Zr in C8H25N4Zr, bonded to 4 N, and to 2 O of the surface", "atoms_like_it_with_itself": 1, "bond_lengths_ang": {"N": [2.06, 2.07, 2.15, 2.58], "surface O": [2.16, 2.38]}, "height_over_the_clean_face's_outermost_heavy_atom_ang": 1.4, "binding_energy_eV": {"r²SCAN": 185.37, "HSE06": 185.39, "PBEsol": 185.03}, "shifts": [{"from": "free Zr(NMe2)4's Zr bonded to 4 N", "eV": {"r²SCAN": 0.15, "HSE06": 0.17, "PBEsol": 0.1}, "initial-state_part_in_r²SCAN_eV": 0.71, "final-state_part_in_r²SCAN_eV": -0.56}], "in_r²SCAN": {"bader_charge_without_and_with_the_hole_e": [2.47, 2.4], "species'_gain_of_bader_electrons_with_the_hole": 0.2, "correction_for_the_hole's_images_already_included_eV": 1.98}}, {"line": "N 1s", "atom": "N2", "which_is": "N in C8H25N4Zr, bonded to H, 2 C and Zr", "atoms_like_it_with_itself": 1, "bond_lengths_ang": {"H": [1.02], "C": [1.46, 1.47], "Zr": [2.58]}, "height_over_the_clean_face's_outermost_heavy_atom_ang": 0.5, "binding_energy_eV": {"r²SCAN": 404.43, "HSE06": 404.49, "PBEsol": 404.44}, "shifts": [{"from": "free Zr(NMe2)4's N bonded to 2 C and Zr", "eV": {"r²SCAN": 1.58, "HSE06": 1.61, "PBEsol": 1.42}, "initial-state_part_in_r²SCAN_eV": 1.59, "final-state_part_in_r²SCAN_eV": -0.01}], "in_r²SCAN": {"bader_charge_without_and_with_the_hole_e": [-1.22, -1.23], "species'_gain_of_bader_electrons_with_the_hole": 0.07, "correction_for_the_hole's_images_already_included_eV": 1.88}}, {"line": "C 1s", "atom": "C3", "which_is": "C in C8H25N4Zr, bonded to 3 H and N", "atoms_like_it_with_itself": 8, "bond_lengths_ang": {"H": [1.09, 1.1, 1.1], "N": [1.45]}, "height_over_the_clean_face's_outermost_heavy_atom_ang": 3.3, "binding_energy_eV": {"r²SCAN": 290.34, "HSE06": 290.35, "PBEsol": 290.31}, "shifts": [{"from": "free Zr(NMe2)4's C bonded to 3 H and N (the mean of 8 such atoms, at 290.89 eV in r²SCAN, which lie from 290.81 to 290.98)", "eV": {"r²SCAN": -0.55, "HSE06": -0.57, "PBEsol": -0.55}, "initial-state_part_in_r²SCAN_eV": 0.03, "final-state_part_in_r²SCAN_eV": -0.58}], "in_r²SCAN": {"bader_charge_without_and_with_the_hole_e": [0.37, -0.76], "species'_gain_of_bader_electrons_with_the_hole": 0.09, "range_of_the_like_atoms'_initial-state_shifts_from_this_one_eV": [-0.33, 0.53], "correction_for_the_hole's_images_already_included_eV": 2.05}}, {"line": "N 1s", "atom": "N4", "which_is": "N in C8H25N4Zr, bonded to 2 C and Zr", "atoms_like_it_with_itself": 3, "bond_lengths_ang": {"C": [1.45, 1.45], "Zr": [2.06]}, "height_over_the_clean_face's_outermost_heavy_atom_ang": 2.0, "binding_energy_eV": {"r²SCAN": 402.28, "HSE06": 402.31, "PBEsol": 402.47}, "shifts": [{"from": "free Zr(NMe2)4's N bonded to 2 C and Zr", "eV": {"r²SCAN": -0.56, "HSE06": -0.57, "PBEsol": -0.55}, "initial-state_part_in_r²SCAN_eV": 0.05, "final-state_part_in_r²SCAN_eV": -0.61}], "in_r²SCAN": {"bader_charge_without_and_with_the_hole_e": [-1.28, -1.21], "species'_gain_of_bader_electrons_with_the_hole": 0.11, "range_of_the_like_atoms'_initial-state_shifts_from_this_one_eV": [-0.18, 0.0], "correction_for_the_hole's_images_already_included_eV": 1.99}}, {"line": "O 1s", "atom": "O5", "which_is": "surface O bonded to 2 Al, and to Zr of the species", "atoms_like_it_with_itself": 1, "bond_lengths_ang": {"Al": [1.8, 1.85], "species Zr": [2.16]}, "height_over_the_clean_face's_outermost_heavy_atom_ang": -0.7, "binding_energy_eV": {"r²SCAN": 535.38, "HSE06": 535.38, "PBEsol": 535.44}, "shifts": [{"from": "the substrate's own line", "eV": {"r²SCAN": -0.66, "HSE06": -0.61, "PBEsol": -0.6}, "initial-state_part_in_r²SCAN_eV": -0.41, "final-state_part_in_r²SCAN_eV": -0.25}], "in_r²SCAN": {"bader_charge_without_and_with_the_hole_e": [-1.56, -0.9], "correction_for_the_hole's_images_already_included_eV": 1.83}}, {"line": "O 1s", "atom": "O6", "which_is": "surface O bonded to H and Al, and to Zr of the species", "atoms_like_it_with_itself": 1, "bond_lengths_ang": {"H": [0.96], "Al": [1.77], "species Zr": [2.38]}, "height_over_the_clean_face's_outermost_heavy_atom_ang": 0.2, "binding_energy_eV": {"r²SCAN": 537.09, "HSE06": 537.07, "PBEsol": 537.05}, "shifts": [{"from": "the substrate's own line", "eV": {"r²SCAN": 1.06, "HSE06": 1.08, "PBEsol": 1.0}, "initial-state_part_in_r²SCAN_eV": 0.44, "final-state_part_in_r²SCAN_eV": 0.62}], "in_r²SCAN": {"bader_charge_without_and_with_the_hole_e": [-1.44, -0.89], "correction_for_the_hole's_images_already_included_eV": 1.87}}], "agreement_of_the_functionals": {"shifts_whose_sign_they_agree_on": 5, "shifts_whose_sign_they_disagree_on": 0, "other_shifts_within_0.1_eV_of_zero_in_one_or_more": 1, "their_mean_span": "0.07 eV, or 10% of the shifts' mean size"}, "clean_face's_top_atoms'_binding_energies_in_r²SCAN_eV": ["O bonded to H and 2 Al, 1.3 Å deep: 537.32", "O bonded to H and 2 Al, 2.4 Å deep: 537.54", "O bonded to H and Al, 0.0 Å deep: 536.31", "O bonded to H and Al, 0.5 Å deep: 537.19", "O bonded to H and 3 Al, 2.9 Å deep: 537.35", "O bonded to 3 Al, 2.8 Å deep: 535.97", "O bonded to 3 Al, 2.8 Å deep: 536.76", "O bonded to 2 Al, 2.5 Å deep: 535.84"], "structure": {"about": "In Å, with z along the outward normal. The atoms with lines are numbered, and the rest of the species and the slab's nearest atoms follow.", "cell_ang": [[14.947, 0.0, 0.0], [-0.473, 14.837, 0.0], [0.0, 0.0, 27.0]], "atoms": ["Zr1 0.00 0.00 0.00", "N2 2.41 -0.35 -0.85", "C3 1.34 2.18 1.87", "N4 0.63 1.85 0.65", "O5 -0.02 0.34 -2.13", "O6 -0.63 -1.93 -1.24", "H 2.22 -0.33 -1.85", "C 3.11 -1.60 -0.56", "C 3.29 0.79 -0.59", "H 2.50 -2.45 -0.88", "H 4.09 -1.65 -1.06", "H 3.27 -1.69 0.51", "H 3.50 0.86 0.48", "H 2.80 1.71 -0.91", "H 4.24 0.69 -1.13", "C -2.52 1.46 1.33", "N -2.06 0.40 0.44", "C -3.08 -0.63 0.37", "H -2.71 1.08 2.35", "H -1.78 2.25 1.40", "H -3.47 1.90 0.98", "H -2.79 -1.42 -0.32", "H -4.05 -0.23 0.02", "H -3.28 -1.09 1.36", "C 0.75 -2.78 1.55", "N 0.42 -1.38 1.49", "C -0.10 -0.92 2.77", "H 1.07 -3.15 0.57", "H -0.10 -3.39 1.88", "H 1.57 -2.98 2.26", "H -0.44 0.12 2.71", "H -0.96 -1.52 3.10", "H 0.67 -0.96 3.56", "C 0.40 3.05 -0.14", "H 1.59 1.28 2.43", "H 2.28 2.71 1.66", "H 0.74 2.84 2.52", "H -0.17 2.82 -1.05", "H -0.18 3.80 0.42", "H 1.34 3.54 -0.43", "H -0.62 -2.84 -0.94", "Al -0.24 -1.35 -2.86", "Al -1.41 1.06 -3.00", "H -2.56 1.25 -1.07", "O 3.48 -0.78 -3.77", "O -1.60 -0.53 -3.79", "H 1.09 4.44 -2.78", "O 1.25 -2.21 -3.34", "O 2.96 -4.22 -2.74", "Al 3.03 -2.57 -3.59", "O -2.73 1.58 -1.99", "H 3.76 -4.60 -2.34", "O -0.86 2.53 -3.90", "H -4.96 0.37 -2.72", "O 0.66 6.10 -1.97", "Al 2.51 0.20 -4.92", "H -6.82 -0.73 -1.34", "O 4.91 -2.80 -3.87", "O 2.15 1.85 -4.18", "O -1.04 -2.83 -4.28", "H 0.04 6.55 -1.40", "O 5.16 2.33 -3.87", "O 1.05 4.50 -3.75", "O -6.54 -1.38 -1.99"]}, "run_times": ["the ground state of a slab in VASP, in PBEsol and then r²SCAN and then HSE06, with its answer to a field (259 atoms): 5,688 s on 16 vCPUs (Intel Xeon).", "a core hole of a slab in VASP, in PBEsol and then r²SCAN and then HSE06, 6 runs (259 atoms): 3,397 to 4,543 s each on 16 vCPUs (AMD EPYC, Intel Xeon)."]}